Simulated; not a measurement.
{"formula": "KAlVBr6", "space_group": "P-31c", "property": "effective masses", "method": {"name": "r²SCAN+U+rVV10 without spin–orbit coupling or phonons, as the bare bands' conductivity masses, averaged over each edge's carriers at 300 K", "program": "The DFT code and BoltzTraP2 26.3.1"}, "notes": ["A carrier's mass is the harmonic mean over directions.", "The distance to the next band is the least at one k-point, among the states within 0.1 eV of the edge.", "The masses are averaged over magnetic domains.", "The moments are held in their order, which a real crystal may have lost at 300 K. Another order, even of nearly the same energy, can halve or double a heavy mass.", "Values are capped at 50 mₑ. A heavier mass is only rough, and the interpolation's noise can make it far too light.", "These masses can depend strongly on the U, and with the same U two codes differed by a quarter in one of our tests. Real carriers in such a crystal may hop as small polarons, which are left out.", "The remaining notes are on the crystal's structure and ground state.", "In our tests on five chlorides and bromides, the gap in r²SCAN with a U was up to 1.5 eV too narrow.", "r²SCAN+U+rVV10 can choose the wrong magnetic order, or give one to a crystal that really has none."], "caution": "Some of these results are doubtful; see the notes after them.", "values": {"electron_mass_mₑ": 0.75, "electron_masses_by_direction_mₑ": {"in the ab plane": 0.7, "along c": 0.87}, "electron_density_of_states_mass_mₑ": 0.66, "effective_density_of_conduction_states_at_300_K_per_cm3": 1.3e+19, "distance_to_the_next_conduction_band_of_its_spin_eV": 0.09, "hole_mass_mₑ": 15, "hole_masses_by_direction_mₑ": {"in the ab plane": 11, "along c": "over 50"}, "hole_density_of_states_mass_mₑ": 12, "effective_density_of_valence_states_at_300_K_per_cm3": 1e+21, "distance_to_the_next_valence_band_of_its_spin_eV": 0.0}, "structure": {"cell": {"a": 6.659, "c": 14.184}, "sites": [["K", "2b", 0, 0, 0], ["Al", "2c", "1/3", "2/3", 0.25], ["V", "2d", "2/3", "1/3", 0.25], ["Br", "12i", 0.0141, 0.3724, 0.1475]], "relaxed_in": "r²SCAN+U+rVV10 (U = 1 eV on V)", "starting_structure": "a calculated one from the Alexandria database"}, "ground_state": {"method": "r²SCAN+U+rVV10", "program": "dft", "energy_above_hull_meV_per_atom": 69, "magnetic_order": "antiferromagnetic"}, "notes_on_the_results": {"notes": ["Holes: 11.2 mₑ in the ab plane and 65 along c, with a harmonic mean of 15.5. Their density-of-states mass, with all bands and valleys, is 11.8 mₑ. At the edge's own wavevector, the next band of its spin lies 0.04 eV lower. Among the states within 0.1 eV of the edge, that vertical distance falls to zero.", "The magnetic cell is twice as large as the crystal's primitive cell. That folds the bands, so the next band can be the same one, brought from another wavevector."], "on_the_method": {"known_error": "We have no test on magnets or on bands as narrow as its holes', whose masses depend strongly on the functional and the U, and whose real carriers often hop as small polarons."}}, "run_times": {"this_property": ["r²SCAN+U+rVV10 single point with band energies, 7 runs (36 atoms, 54 k-points, spin-polarised): from 71 s (bands at 22 k-points) to 4.8 min (bands at 160 k-points) on 16 vCPUs (Intel Xeon), summing to 22 min.", "BoltzTraP2, band interpolation and Boltzmann transport (36 atoms, 28 bands, 293 irreducible k-points): 4 s on 4 vCPUs (Intel Xeon).", "Together these used 5.9 vCPU-hours."]}}